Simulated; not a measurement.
{"formula": "IrP3O9", "space_group": "Cc", "property": "electric field gradients and quadrupole couplings", "method": {"name": "r²SCAN", "program": "dft", "known_error": "These runs use's own PAW data, which differ from the ground state's."}, "notes": ["The gradients are for atoms at rest. Vzz is the tensor's principal value of largest size. A coupling is the size of eQVzz/h, for the isotope's tabulated quadrupole moment Q (Stone, IAEA, INDC(NDS)-0833, 2021). A site's number counts its element's sites in the structure's order.", "Spin–orbit coupling is left out, which can move the gradients at and beside Ir. In our tests it moved some heavy elements' by next to nothing, and Bi's in Bi₂Se₃ by over half.", "The remaining notes are on the crystal's structure and ground state.", "A real form can lie above another if it is made at high pressure or temperature. DFT can also misrank two forms, as r²SCAN puts rutile above anatase, and hcp Co above bcc.", "In our tests on compounds of Rh, Ir, Pd, Pt or Au with oxygen or a halogen, the gap in r²SCAN was typically 30 to 50% narrower than HSE06's, which may itself be too wide.", "With spin–orbit coupling a gap in r²SCAN is usually too narrow, so it needn't be nearer the real one than the gap without."], "caution": "Some of these results are doubtful; see the notes after them.", "structure": {"cell": {"a": 13.118, "b": 19.257, "c": 9.378, "beta": 127.23}, "sites": [["Ir", "4a", 0, 0.0798, 0], ["Ir", "4a", 0.0027, 0.4114, 0.0041], ["Ir", "4a", 0.4793, 0.2561, 0.9684], ["P", "4a", 0.1243, 0.1961, 0.3012], ["P", "4a", 0.1276, 0.1356, 0.8074], ["P", "4a", 0.1447, 0.4746, 0.8384], ["P", "4a", 0.2237, 0.355, 0.7112], ["P", "4a", 0.2506, 0.3131, 0.2552], ["P", "4a", 0.2657, 0.0193, 0.7734], ["P", "4a", 0.3483, 0.1378, 0.6562], ["P", "4a", 0.3518, 0.1965, 0.1561], ["P", "4a", 0.3669, 0.4679, 0.6846], ["O", "4a", 0.0071, 0.2078, 0.2904], ["O", "4a", 0.0198, 0.1123, 0.8094], ["O", "4a", 0.0409, 0.4688, 0.8589], ["O", "4a", 0.0926, 0.1662, 0.6373], ["O", "4a", 0.0984, 0.1675, 0.1338], ["O", "4a", 0.1279, 0.3101, 0.5573], ["O", "4a", 0.1362, 0.3359, 0.0741], ["O", "4a", 0.1359, 0.4659, 0.2299], ["O", "4a", 0.1513, 0.4036, 0.7593], ["O", "4a", 0.1588, 0.0185, 0.1129], ["O", "4a", 0.2102, 0.2634, 0.3509], ["O", "4a", 0.2169, 0.145, 0.4622], ["O", "4a", 0.2214, 0.0731, 0.8543], ["O", "4a", 0.2175, 0.189, 0.9654], ["O", "4a", 0.2712, 0.4047, 0.6256], ["O", "4a", 0.2809, 0.4769, 0.0297], ["O", "4a", 0.3322, 0.0625, 0.7061], ["O", "4a", 0.3349, 0.2673, 0.2244], ["O", "4a", 0.333, 0.3238, 0.8841], ["O", "4a", 0.3361, 0.3656, 0.3932], ["O", "4a", 0.3518, 0.1876, 0.7809], ["O", "4a", 0.366, 0.1384, 0.272], ["O", "4a", 0.3678, 0.0184, 0.4405], ["O", "4a", 0.3987, 0.4937, 0.8577], ["O", "4a", 0.4592, 0.1411, 0.6497], ["O", "4a", 0.4586, 0.2079, 0.1436], ["O", "4a", 0.4804, 0.4495, 0.6909]], "relaxed_in": "r²SCAN", "starting_structure": "a calculated one from the Materials Project"}, "values": {"sites": {"Ir1": {"Vzz_1e21_V_per_m2": -5.26, "asymmetry": 0.63, "Vzz_axis": "towards a neighbouring O", "isotope": "191Ir", "quadrupole_coupling_size_MHz": 104, "highest_NQR_line_MHz": 55.2}, "Ir2": {"Vzz_1e21_V_per_m2": 3.86, "asymmetry": 0.47, "Vzz_axis": "towards a neighbouring O", "isotope": "191Ir", "quadrupole_coupling_size_MHz": 76.2, "highest_NQR_line_MHz": 39.5}, "Ir3": {"Vzz_1e21_V_per_m2": -4.36, "asymmetry": 0.96, "Vzz_axis": "towards a neighbouring O", "isotope": "191Ir", "quadrupole_coupling_size_MHz": 86.1, "highest_NQR_line_MHz": 49.2}, "P1": {"Vzz_1e21_V_per_m2": -6.75, "asymmetry": 0.61}, "P2": {"Vzz_1e21_V_per_m2": -7.05, "asymmetry": 0.56}, "P3": {"Vzz_1e21_V_per_m2": -6.62, "asymmetry": 0.49}, "P4": {"Vzz_1e21_V_per_m2": -6.75, "asymmetry": 0.91}, "P5": {"Vzz_1e21_V_per_m2": -6.88, "asymmetry": 0.86}, "P6": {"Vzz_1e21_V_per_m2": -6.72, "asymmetry": 0.91}, "P7": {"Vzz_1e21_V_per_m2": -6.17, "asymmetry": 0.5}, "P8": {"Vzz_1e21_V_per_m2": -6.64, "asymmetry": 0.52}, "P9": {"Vzz_1e21_V_per_m2": -6.71, "asymmetry": 0.63}, "O1": {"Vzz_1e21_V_per_m2": 11.2, "asymmetry": 0.42, "isotope": "17O", "quadrupole_coupling_size_MHz": 6.91, "highest_NQR_line_MHz": 2.01}, "O2": {"Vzz_1e21_V_per_m2": 11.4, "asymmetry": 0.31, "isotope": "17O", "quadrupole_coupling_size_MHz": 7.08, "highest_NQR_line_MHz": 2.09}, "O3": {"Vzz_1e21_V_per_m2": 11.4, "asymmetry": 0.27, "isotope": "17O", "quadrupole_coupling_size_MHz": 7.07, "highest_NQR_line_MHz": 2.09}, "O4": {"Vzz_1e21_V_per_m2": 11.3, "asymmetry": 0.47, "isotope": "17O", "quadrupole_coupling_size_MHz": 7.01, "highest_NQR_line_MHz": 2.02}, "O5": {"Vzz_1e21_V_per_m2": 10.5, "asymmetry": 0.6, "isotope": "17O", "quadrupole_coupling_size_MHz": 6.5, "highest_NQR_line_MHz": 1.84}, "O6": {"Vzz_1e21_V_per_m2": 12.0, "asymmetry": 0.24, "isotope": "17O", "quadrupole_coupling_size_MHz": 7.44, "highest_NQR_line_MHz": 2.21}, "O7": {"Vzz_1e21_V_per_m2": 10.7, "asymmetry": 0.45, "isotope": "17O", "quadrupole_coupling_size_MHz": 6.65, "highest_NQR_line_MHz": 1.92}, "O8": {"Vzz_1e21_V_per_m2": 11.9, "asymmetry": 0.24, "isotope": "17O", "quadrupole_coupling_size_MHz": 7.37, "highest_NQR_line_MHz": 2.18}, "O9": {"Vzz_1e21_V_per_m2": 14.9, "asymmetry": 0.18, "isotope": "17O", "quadrupole_coupling_size_MHz": 9.19, "highest_NQR_line_MHz": 2.74}, "O10": {"Vzz_1e21_V_per_m2": 12.0, "asymmetry": 0.15, "isotope": "17O", "quadrupole_coupling_size_MHz": 7.45, "highest_NQR_line_MHz": 2.23}, "O11": {"Vzz_1e21_V_per_m2": 14.4, "asymmetry": 0.27, "isotope": "17O", "quadrupole_coupling_size_MHz": 8.9, "highest_NQR_line_MHz": 2.63}, "O12": {"Vzz_1e21_V_per_m2": 14.6, "asymmetry": 0.28, "isotope": "17O", "quadrupole_coupling_size_MHz": 9.01, "highest_NQR_line_MHz": 2.66}, "O13": {"Vzz_1e21_V_per_m2": 14.4, "asymmetry": 0.21, "isotope": "17O", "quadrupole_coupling_size_MHz": 8.94, "highest_NQR_line_MHz": 2.66}, "O14": {"Vzz_1e21_V_per_m2": 14.7, "asymmetry": 0.32, "isotope": "17O", "quadrupole_coupling_size_MHz": 9.09, "highest_NQR_line_MHz": 2.67}, "O15": {"Vzz_1e21_V_per_m2": 14.3, "asymmetry": 0.24, "isotope": "17O", "quadrupole_coupling_size_MHz": 8.86, "highest_NQR_line_MHz": 2.63}, "O16": {"Vzz_1e21_V_per_m2": 14.3, "asymmetry": 0.38, "isotope": "17O", "quadrupole_coupling_size_MHz": 8.85, "highest_NQR_line_MHz": 2.59}, "O17": {"Vzz_1e21_V_per_m2": 14.8, "asymmetry": 0.29, "isotope": "17O", "quadrupole_coupling_size_MHz": 9.15, "highest_NQR_line_MHz": 2.7}, "O18": {"Vzz_1e21_V_per_m2": 14.4, "asymmetry": 0.21, "isotope": "17O", "quadrupole_coupling_size_MHz": 8.9, "highest_NQR_line_MHz": 2.65}, "O19": {"Vzz_1e21_V_per_m2": 11.3, "asymmetry": 0.33, "isotope": "17O", "quadrupole_coupling_size_MHz": 7.01, "highest_NQR_line_MHz": 2.06}, "O20": {"Vzz_1e21_V_per_m2": 12.4, "asymmetry": 0.31, "isotope": "17O", "quadrupole_coupling_size_MHz": 7.68, "highest_NQR_line_MHz": 2.26}, "O21": {"Vzz_1e21_V_per_m2": 11.4, "asymmetry": 0.34, "isotope": "17O", "quadrupole_coupling_size_MHz": 7.03, "highest_NQR_line_MHz": 2.06}, "O22": {"Vzz_1e21_V_per_m2": 11.7, "asymmetry": 0.27, "isotope": "17O", "quadrupole_coupling_size_MHz": 7.23, "highest_NQR_line_MHz": 2.14}, "O23": {"Vzz_1e21_V_per_m2": 11.4, "asymmetry": 0.37, "isotope": "17O", "quadrupole_coupling_size_MHz": 7.05, "highest_NQR_line_MHz": 2.06}, "O24": {"Vzz_1e21_V_per_m2": 10.6, "asymmetry": 0.58, "isotope": "17O", "quadrupole_coupling_size_MHz": 6.58, "highest_NQR_line_MHz": 1.87}, "O25": {"Vzz_1e21_V_per_m2": 11.1, "asymmetry": 0.34, "isotope": "17O", "quadrupole_coupling_size_MHz": 6.85, "highest_NQR_line_MHz": 2.01}, "O26": {"Vzz_1e21_V_per_m2": 11.3, "asymmetry": 0.35, "isotope": "17O", "quadrupole_coupling_size_MHz": 7.0, "highest_NQR_line_MHz": 2.05}, "O27": {"Vzz_1e21_V_per_m2": 11.2, "asymmetry": 0.37, "isotope": "17O", "quadrupole_coupling_size_MHz": 6.95, "highest_NQR_line_MHz": 2.03}}}, "ground_state": {"method": "r²SCAN", "program": "dft", "energy_above_hull_meV_per_atom": 7, "magnetic_order": "none"}, "notes_on_the_results": {"notes": ["By Löwdin's projections in the DFT code, Ir1's d orbitals hold 7.23 electrons, and dxy + dx²−y² − (dxz + dyz)/2 − dz² is −0.04, with z along the axis of Vzz; Ir2's d orbitals hold 7.23 electrons, and dxy + dx²−y² − (dxz + dyz)/2 − dz² is +0.03, with z along the axis of Vzz; Ir3's d orbitals hold 7.22 electrons, and dxy + dx²−y² − (dxz + dyz)/2 − dz² is 0.00, with z along the axis of Vzz. These counts move charge from anions to cations, so they compare only between sites with like neighbours, and to about 0.03 electron. A positive imbalance makes Vzz more positive, but uneven p orbitals, which aren't counted, often outweigh it.", "The gradient at Ir1, Ir2 and Ir3 is less sure than the known error says.", "Where the asymmetry is near 1, Vzz's sign and axis say little.", "The remaining notes are on the crystal's structure and ground state.", "The crystal lies 7 meV per atom above another structure of this formula, one from the Materials Project in space group P-1.", "The ground state's band edges weren't searched for again with spin–orbit coupling, so its gap with that may be too wide."]}, "run_times": {"this_property": ["r²SCAN single point with electric field gradients (78 atoms, 45 k-points): 2.0 min on 4 vCPUs (Intel Xeon).", "r²SCAN single point (78 atoms, 45 k-points): 1.8 min on 16 vCPUs (AMD EPYC).", "Together these used 36 vCPU-minutes."]}}